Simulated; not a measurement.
{"formula": "MnCr2S4", "space_group": "Fd-3m", "property": "sound speeds, the Debye temperature, and rough estimates of the thermal conductivity", "method": {"name": "Christoffel's equation for sound, starting from the crystal as relaxed in vdW-DF2", "program": "VASP 6.6.1", "run_in": "vdW-DF2", "by_quantity": ["Debye temperature, longitudinal speed of sound, transverse speed of sound: vdW-DF2, from the elastic constants"], "in_general": "The elastic constants, from strained cells in the ground state's own method, give the speeds and the Debye temperature. Cahill's model gives the conductivity of a glass, and Slack's formula a rough one for the crystal, with no scattering calculated and the anharmonicity guessed from Poisson's ratio. In our test on 51 measured crystals, with r²SCAN's elastic constants, Slack's was typically off by a factor of 2.6, either way. The ground state's own program gives the stresses. Our own scripts fit the elastic constants to them, and apply the published formulas."}, "values": {"longitudinal_sound_speed_of_a_polycrystal_in_km/s": 5.83, "shear_sound_speed_of_a_polycrystal_in_km/s": 3.17, "Debye_mean_of_the_sound_speeds_in_km/s": 3.53, "highest_sound_speed_in_any_direction_in_km/s": 6.06, "lowest_sound_speed_in_any_direction_in_km/s": 2.77, "acoustic_impedance_of_a_polycrystal_in_MRayl": 20.3, "Debye_temperature_from_the_elastic_constants_in_K": 390, "least_lattice_thermal_conductivity_at_300_K_by_Cahill's_model_in_W/(m_K)": 0.83, "lattice_thermal_conductivity_at_300_K_by_Slack's_formula_in_W/(m_K)": 4.0}, "structure": {"origin_choice": 2, "cell": {"a": 10.305}, "sites": [["Mn", "8a", 0.125, 0.125, 0.125], ["Cr", "16d", 0.5, 0.5, 0.5], ["S", "32e", 0.2608, 0.2608, 0.2608]], "relaxed_in": "vdW-DF2", "starting_structure": "a measured one from the Crystallography Open Database"}, "notes_on_the_results": {"notes": ["Sound, from the elastic constants by VASP's vdW-DF2: in a polycrystal 5.83 km/s lengthwise and 3.17 in shear, from a bulk modulus of 71.7 GPa, a shear modulus of 35.1 GPa and a density of 3.49 g/cm³. Its acoustic impedance is 20.3 MRayl.", "The three waves' speeds in km/s are 5.55, 3.48 and 3.48 along a. Over all directions they range from 2.77 to 6.06.", "Debye temperature: 390 K, from a mean speed of 3.53 km/s, which is over the single crystal's directions and weights the slowest waves most.", "Cahill's model gives 0.83 W/(m K) at 300 K for the conductivity that its lattice would have as a glass, which is roughly the least that it could have.", "Slack's formula gives 4 W/(m K) at 300 K, for 14 atoms in the primitive cell and a Grüneisen parameter of 1.71, which is only guessed from Poisson's ratio, 0.29. No scattering of phonons was calculated."]}, "run_times": {"this_calculation": ["The learned potential PET-OMat, finite-difference Hessian to precondition DFT's relaxation, 3 runs (14 atoms): 8 to 10 s each on 4 vCPUs (Intel Xeon), summing to 27 s.", "VASP, vdW-DF2 relaxation in a fixed cell for the elastic constants, 3 runs (14 atoms, 6×6×6 k-mesh, spin-polarised): from 6.0 min (1 step) to 21 min (3 steps) on 16 vCPUs, summing to 42 min.", "Together these used 11 vCPU-hours."]}}